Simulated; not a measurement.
{"formula": "Cu2ZnB2O6", "space_group": "P2_1/c", "property": "band gap", "method": {"name": "HSE06, without phonons or spin–orbit coupling", "program": "dft", "known_error": "In our tests on nine magnetic oxides of copper, HSE06's gap was always wider than the measured one, by 1.4 eV on average."}, "notes": ["Excitations within a partly filled d shell can absorb light far below this gap.", "Coordinates of k are in the reciprocal axes of the conventional cell.", "The remaining notes are on the crystal's structure and ground state.", "r²SCAN can choose the wrong magnetic order, or give one to a crystal that really has none."], "structure": {"cell": {"a": 3.284, "b": 14.832, "c": 9.229, "beta": 96}, "sites": [["Cu", "4e", 0.1531, 0.2393, 0.1243], ["Cu", "4e", 0.1958, 0.0437, 0.6367], ["Zn", "4e", 0.2725, 0.6387, 0.6353], ["B", "4e", 0.3141, 0.6521, 0.0958], ["B", "4e", 0.3382, 0.079, 0.166], ["O", "4e", 0.1367, 0.1156, 0.0443], ["O", "4e", 0.1733, 0.573, 0.037], ["O", "4e", 0.1919, 0.1561, 0.7376], ["O", "4e", 0.2684, 0.7336, 0.0305], ["O", "4e", 0.4026, 0.507, 0.704], ["O", "4e", 0.4764, 0.1512, 0.2632]], "relaxed_in": "r²SCAN", "starting_structure": "a calculated one from the Materials Cloud three-dimensional crystals database, as copied in the data set Massive Atomic Diversity"}, "values": {"band_gap_eV": 3.98, "gap_type": "indirect, but nearly direct", "valence_top_at": "zone-boundary point k = (0.5, 0, 0)", "conduction_bottom_at": "Γ", "least_direct_gap_eV": 4.01, "least_direct_gap_at": "Γ", "sizes_of_the_largest_moments_within_atomic_spheres_μB": {"Cu": 0.75, "O": 0.14}}, "ground_state": {"method": "r²SCAN", "program": "dft", "energy_above_hull_meV_per_atom": 56, "band_gap_eV": 1.57, "magnetic_order": "antiferromagnetic"}, "run_times": {"this_property": ["HSE06 single point with band energies (44 atoms, 28 k-points, bands at 10 k-points, spin-polarised): 4.1 min on 32 vCPUs (AMD EPYC)."]}}